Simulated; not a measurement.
{"formula": "Ba8Ag2In3", "space_group": "Cmmm", "property": "relaxed structure and formation energy", "method": {"name": "r²SCAN", "program": "dft", "known_error": "On alloys and other crystals with few anions or none in our tests, it missed measured formation enthalpies by 0.05 eV per atom and volumes by 1.5% on average. Its competing phases and elements may have used any of our builds. Put on one zero, their energies agreed within 0.13 meV per atom in nine of ten, but about one magnetic run in fifty ended in another state."}, "notes": ["A learned potential took the relaxation's first steps, and DFT finished it. No distortion of lower symmetry was looked for, except any that an order of spins or orbitals brings, so the crystal may be unstable against one.", "The hull is built from a list of measured and predicted phases of these elements, in the same method. Most of those were relaxed by a learned potential and then loosely by DFT, which in a few left the potential's cell as it was.", "In our tests the cohesive energies of 22 transition metals missed by 0.4 eV per atom on average, and a compound carries its elements' errors in proportion.", "The states at the Fermi level are averaged over about 0.1 eV.", "A label such as Ba1 counts that element's sites, in the structure's order.", "The formation energy is relative to bcc Ba, fcc Ag and tetragonal In.", "Our list of phases has no other structure of this formula, so none was compared."], "caution": "Some of these results are doubtful; see the notes after them.", "structure": {"cell": {"a": 11.704, "b": 17.11, "c": 5.819}, "sites": [["Ba", "4i", 0, 0.1227, 0], ["Ba", "4i", 0, 0.372, 0], ["Ba", "8q", 0.2464, 0.3744, 0.5], ["Ag", "4j", 0, 0.2473, 0.5], ["In", "2c", 0.5, 0, 0.5], ["In", "4g", 0.2541, 0, 0]], "relaxed_in": "r²SCAN", "before_relaxation": {"source": "a calculated one from the Alexandria database", "space_group": "Cmmm", "cell": {"a": 11.78, "b": 17.165, "c": 5.871}, "sites": [["Ba", "4i", 0, 0.1228, 0], ["Ba", "4i", 0, 0.3725, 0], ["Ba", "8q", 0.2464, 0.3749, 0.5], ["Ag", "4j", 0, 0.2469, 0.5], ["In", "2c", 0.5, 0, 0.5], ["In", "4g", 0.254, 0, 0]]}}, "values": {"formation_energy_eV_per_atom": -0.308, "energy_above_hull_meV_per_atom": 77, "cohesive_energy_eV_per_atom": 2.56, "band_gap_eV": 0.0, "states_at_fermi_level_per_eV_per_atom": 0.9, "unenhanced_sommerfeld_coefficient_mJ_per_K2_per_mol_of_atoms": 2.11, "density_g_per_cm3": 4.73, "volume_Å3_per_atom": 44.82, "magnetic_order": "ferromagnetic", "kind_of_order_is_decided_in_this_method": false, "net_moment_μB_per_formula_unit": 1.73, "dimensions_of_bonding": 3, "is_polar": false, "nearest_neighbours_Å": {"Ba–In": 3.6, "Ba–Ag": 3.61}, "neighbours": {"Ba1": "2 Ag at 3.61 Å, 2 In at 3.64 Å and 6 Ba (4 at 4.16, 1 at 4.20 and 1 at 4.27 Å)", "Ba2": "2 Ag at 3.61 Å, 4 In (2 at 3.62 and 2 at 3.64 Å) and 6 Ba (4 at 4.10, 1 at 4.27 and 1 at 4.38 Å)", "Ba3": "3 In (1 at 3.60 and 2 at 3.62 Å), 2 Ag at 3.61 and 3.63 Å and 6 Ba at 4.10 to 4.30 Å", "Ag": "8 Ba (6 at 3.61 and 2 at 3.63 Å) [cube]", "In1": "8 Ba (4 at 3.60 and 4 at 3.64 Å)", "In2": "8 Ba (6 at 3.62 and 2 at 3.64 Å)"}, "lowest_mixture_of_other_formulas": [{"formula": "Ba28In11", "space_group": "Imm2", "share_of_atoms": 0.529, "formation_energy_eV_per_atom": -0.395, "structure_is_by_analogy": true}, {"formula": "BaAg", "space_group": "Pnma", "share_of_atoms": 0.308, "formation_energy_eV_per_atom": -0.267, "structure_is_from": "the Materials Project"}, {"formula": "BaIn", "space_group": "Cmcm", "share_of_atoms": 0.163, "formation_energy_eV_per_atom": -0.579, "structure_is_from": "the Materials Project"}], "energy_above_that_mixture_meV_per_atom": 77}, "notes_on_the_results": {"notes": ["A rougher run with slight opposed spins ended close enough in energy to parallel spins that those may not be the lowest, so the kind of order isn't decided.", "DFT often gives a metal weak moments that the real one lacks, so this one's may not be real."]}, "run_times": {"relaxation_and_ground_state": ["The learned potential PET-MAD, first guess at the structure, which DFT may not use (13 atoms): 22 s on 4 vCPUs (AMD EPYC).", "r²SCAN single point, 4 runs (13 atoms): from 16 s (54 k-points, light settings) to 43 s (54 k-points, spin-polarised, light settings) on 4 vCPUs (Intel Xeon), summing to 2.3 min.", "r²SCAN single point, 7 runs (spin-polarised, light settings): from 9 s (13 atoms, 72 k-points) to 6.9 min (26 atoms, 40 k-points) on 16 vCPUs, summing to 10 min.", "r²SCAN relaxation, 4 runs (13 atoms): from 16 s (80 k-points, 4 steps) to 71 s (144 k-points, spin-polarised, 3 steps) on 16 vCPUs, summing to 2.3 min.", "r²SCAN single point with band energies (13 atoms, 144 k-points, bands at 86 k-points, spin-polarised): 90 s on 16 vCPUs (Intel Xeon).", "Together these used 3.9 vCPU-hours."]}}